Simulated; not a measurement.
{"material": "amorphous Ta₀.₇Al₀.₃O₂.₂ on Si", "family": "amorphous insulators on silicon, germanium and other cubic channels", "design": {"channel": "Si", "host": "Ta", "guest": "Al", "share": 0.3, "nitrogen": 0}, "what": "one periodic stack of amorphous Ta₀.₇Al₀.₃O₂.₂ and Si(001), with two interfaces", "formula": "Al11Ta25O95Si88", "method": "A stack is periodic, with two abrupt interfaces on Si(001), and has no native oxide, interlayer, hydrogen or fixed charge. The insulator has just enough extra anions to take the electrons of the faces' cut bonds. The insulator was melted and quenched between the faces by the learned potential PET-MAD, with every mass set to 25 u, under restraints that keep the channel whole, its back bonds free of anions, the anions apart and the film unpolarised. Then r²SCAN relaxed it for up to about eight steps at one k-point, with the channel's inner planes held, and lined up the two sides by the potentials at their atoms. The insulator's edges are medians over 6 cells of the glass alone, which PET-MAD quenched and r²SCAN relaxed. They are from PBE0 with 1/ε∞ of exact exchange, in one snapshot of PET-MAD's zero-point and 300 K vibrations. The channel's edges are HSE06's at r²SCAN's lattice, with the valence edge raised as spin–orbit coupling raises r²SCAN's. The code is our DFT code, but for the channel's lattice and spin–orbit shift and the glass's ε∞, which are VASP's.", "check_against_measurements": {"summary": "This method failed its check, against internal photoemission from one group on 12 channels and photoemission from seven groups on silicon. Between channels, a change in the insulator's conduction edge over the channel's valence edge was 0.68 eV off (root mean square), where 0.5 was allowed and predicting no change gives 0.70. A change of insulator was 0.69 eV off for electrons, against 0.64, and 0.87 for holes, against 0.92. Without silica, both were about twice as far off as predicting no change. Against internal photoemission, the conduction edges of insulators other than silica lay 0.5 eV too low on silicon, on average, and 0.5 eV too high on germanium. Barriers for holes were 0.7 eV too high on average, and Al₂O₃'s and HfO₂'s on silicon 0.9 to 2.3 eV too high. Nine of the alloy channels weren't compared, SiGe among them. The channel's gap, which the barrier for electrons subtracts, is unchecked, as are the density, the permittivity and the bonds.", "properties": {}}, "caveats": ["The potential feels no long-range field, and it sets where the ions near the interface end up, and so the interface's dipole. Melting eight pairs again in r²SCAN moved their mean barriers by up to 0.7 eV, and the standard errors leave that out.", "A stack has a gap if r²SCAN gives it over 0.3 eV at its one k-point. The others are averaged in, and the mean is unsound if they are the majority.", "By our own rule, a cell is partly crystallised if its cations' strongest Bragg peak is over half a perfect crystal's. Glassy ones have 0.15 to 0.4 of it, and some lie between.", "The hybrid's gaps of these glasses can miss those of real films by about 2 eV either way. Silica's is 9.9 eV against a measured 8.9 (Afanas'ev and Stesmans, 2000)."], "against_photoemission": "This very pair wasn't compared. In the check's Ta₂O₅ on Si, the barrier for holes is 0.53 eV above one group's measured value. This design may miss by another amount.", "this_stack": {"electron_barrier_ev": 0.804, "hole_barrier_ev": 4.169, "r2scan_gap_at_one_k_point_ev": 1.086}, "mean_of_all_stacks": {"electron_barrier_ev": 0.531, "hole_barrier_ev": 4.439, "percent_with_a_gap": 70.0}, "partly_crystallised": false, "strongest_bragg_peak_of_the_cations": 0.303, "mean_atom_of_the_channel_faces": {"bonds_to_insulator_anions": 2.062, "bonds_to_insulator_cations": 0.0, "bonds_along_the_face": 0.0, "share_with_under_four_bonds": 0.0}, "largest_force_left_ev_angstrom": 0.387, "quench_ps": 13.8, "structure_from_learned_potential": {"lattice_angstrom": [[10.88, 0.0, 0.0], [0.0, 10.88, 0.0], [0.0, 0.0, 32.269]], "sites_fractional": [["Si", 0.0273, 0.0213, 0.4196], ["Si", 0.2237, 0.2295, 0.4152], ["Si", 0.0117, 0.5267, 0.4196], ["Si", 0.2278, 0.7188, 0.4214], ["Si", 0.5125, 0.0233, 0.4187], ["Si", 0.7197, 0.2115, 0.4357], ["Si", 0.5228, 0.5113, 0.4254], ["Si", 0.7175, 0.7332, 0.4232], ["Si", 0.1152, 0.3779, 0.3782], ["Si", 0.3682, 0.1217, 0.3764], ["Si", 0.1275, 0.8705, 0.38], ["Si", 0.3778, 0.6165, 0.3813], ["Si", 0.6325, 0.3688, 0.383], ["Si", 0.8695, 0.1306, 0.3834], ["Si", 0.6233, 0.8787, 0.3791], ["Si", 0.8674, 0.6328, 0.3801], ["Si", 0.9928, 0.2489, 0.3376], ["Si", 0.2476, 0.9942, 0.336], ["Si", 0.997, 0.7518, 0.3376], ["Si", 0.2501, 0.498, 0.3376], ["Si", 0.5013, 0.2534, 0.3383], ["Si", 0.7535, 0.0014, 0.3382], ["Si", 0.4966, 0.7496, 0.3382], ["Si", 0.7481, 0.4977, 0.3386], ["Si", 0.125, 0.125, 0.295], ["Si", 0.375, 0.375, 0.295], ["Si", 0.125, 0.625, 0.295], ["Si", 0.375, 0.875, 0.295], ["Si", 0.625, 0.125, 0.295], ["Si", 0.875, 0.375, 0.295], ["Si", 0.625, 0.625, 0.295], ["Si", 0.875, 0.875, 0.295], ["Si", 0.0, 0.0, 0.2529], ["Si", 0.25, 0.25, 0.2529], ["Si", 0.0, 0.5, 0.2529], ["Si", 0.25, 0.75, 0.2529], ["Si", 0.5, 0.0, 0.2529], ["Si", 0.75, 0.25, 0.2529], ["Si", 0.5, 0.5, 0.2529], ["Si", 0.75, 0.75, 0.2529], ["Si", 0.125, 0.375, 0.2107], ["Si", 0.375, 0.125, 0.2107], ["Si", 0.125, 0.875, 0.2107], ["Si", 0.375, 0.625, 0.2107], ["Si", 0.625, 0.375, 0.2107], ["Si", 0.875, 0.125, 0.2107], ["Si", 0.625, 0.875, 0.2107], ["Si", 0.875, 0.625, 0.2107], ["Si", 0.0, 0.25, 0.1686], ["Si", 0.25, 0.0, 0.1686], ["Si", 0.0, 0.75, 0.1686], ["Si", 0.25, 0.5, 0.1686], ["Si", 0.5, 0.25, 0.1686], ["Si", 0.75, 0.0, 0.1686], ["Si", 0.5, 0.75, 0.1686], ["Si", 0.75, 0.5, 0.1686], ["Si", 0.125, 0.125, 0.1264], ["Si", 0.375, 0.375, 0.1264], ["Si", 0.125, 0.625, 0.1264], ["Si", 0.375, 0.875, 0.1264], ["Si", 0.625, 0.125, 0.1264], ["Si", 0.875, 0.375, 0.1264], ["Si", 0.625, 0.625, 0.1264], ["Si", 0.875, 0.875, 0.1264], ["Si", 0.0056, 0.9932, 0.085], ["Si", 0.2537, 0.2485, 0.0857], ["Si", 0.0023, 0.4992, 0.0836], ["Si", 0.2532, 0.7482, 0.0824], ["Si", 0.5022, 0.9987, 0.0828], ["Si", 0.7516, 0.2484, 0.0831], ["Si", 0.5064, 0.4959, 0.0842], ["Si", 0.7518, 0.7493, 0.0849], ["Si", 0.131, 0.3717, 0.0435], ["Si", 0.3822, 0.1334, 0.0421], ["Si", 0.1287, 0.8731, 0.0394], ["Si", 0.3849, 0.6218, 0.042], ["Si", 0.6322, 0.3759, 0.0395], ["Si", 0.8793, 0.1165, 0.0445], ["Si", 0.6319, 0.8734, 0.0412], ["Si", 0.8793, 0.6287, 0.0425], ["Si", 0.0225, 0.2232, 0.0049], ["Si", 0.2339, 0.0304, 0.0028], ["Si", 0.9798, 0.7685, 0.9975], ["Si", 0.2778, 0.4754, 0.0025], ["Si", 0.4871, 0.2745, 0.9964], ["Si", 0.7771, 0.9794, 0.9993], ["Si", 0.5343, 0.7225, 0.0], ["Si", 0.7443, 0.5216, 0.9987], ["O", 0.5192, 0.6618, 0.605], ["O", 0.7041, 0.5182, 0.5269], ["Al", 0.3044, 0.281, 0.7864], ["Ta", 0.4572, 0.6493, 0.6613], ["O", 0.7757, 0.6142, 0.7517], ["O", 0.7198, 0.1742, 0.6165], ["Ta", 0.1407, 0.7483, 0.626], ["O", 0.577, 0.2827, 0.676], ["O", 0.5456, 0.4612, 0.8817], ["O", 0.5459, 0.2248, 0.9542], ["O", 0.5058, 0.0033, 0.9102], ["O", 0.2179, 0.1102, 0.5818], ["Al", 0.4899, 0.0877, 0.7603], ["Ta", 0.1781, 0.1923, 0.8724], ["O", 0.7648, 0.3609, 0.7194], ["O", 0.2348, 0.0255, 0.872], ["O", 0.7446, 0.3128, 0.4716], ["O", 0.5116, 0.7118, 0.5217], ["Ta", 0.5014, 0.3596, 0.631], ["O", 0.1744, 0.2124, 0.8142], ["Ta", 0.729, 0.7477, 0.7996], ["O", 0.944, 0.2872, 0.5239], ["O", 0.4101, 0.0068, 0.6266], ["O", 0.0756, 0.3378, 0.6029], ["Ta", 0.1514, 0.6373, 0.9188], ["O", 0.2395, 0.2211, 0.6638], ["Ta", 0.7326, 0.0732, 0.8277], ["O", 0.6176, 0.6275, 0.4376], ["O", 0.9024, 0.791, 0.7968], ["O", 0.8188, 0.985, 0.5454], ["O", 0.1455, 0.8165, 0.5776], ["O", 0.8959, 0.1043, 0.8082], ["Al", 0.4117, 0.9526, 0.6769], ["Ta", 0.9191, 0.3834, 0.919], ["O", 0.9875, 0.9582, 0.4652], ["O", 0.7643, 0.0803, 0.465], ["O", 0.2867, 0.7683, 0.4663], ["O", 0.1317, 0.9613, 0.7988], ["O", 0.4622, 0.4573, 0.4677], ["Ta", 0.3561, 0.3512, 0.5045], ["O", 0.8179, 0.4759, 0.9579], ["O", 0.306, 0.9905, 0.9611], ["Ta", 0.5622, 0.5659, 0.5571], ["O", 0.6941, 0.1387, 0.8779], ["O", 0.2412, 0.7794, 0.9269], ["O", 0.8793, 0.5856, 0.67], ["O", 0.4065, 0.0049, 0.7979], ["Al", 0.617, 0.8715, 0.7142], ["O", 0.2385, 0.4125, 0.7631], ["O", 0.7942, 0.389, 0.8807], ["O", 0.6364, 0.6206, 0.9853], ["O", 0.6094, 0.8029, 0.7633], ["O", 0.6806, 0.6321, 0.837], ["O", 0.3019, 0.7398, 0.6477], ["O", 0.3958, 0.5434, 0.8121], ["O", 0.7628, 0.8044, 0.4669], ["O", 0.4315, 0.4655, 0.5472], ["O", 0.7685, 0.8249, 0.6987], ["Al", 0.2591, 0.1419, 0.7101], ["O", 0.9336, 0.4813, 0.4596], ["O", 0.9045, 0.5421, 0.8173], ["O", 0.1278, 0.1277, 0.9872], ["O", 0.0221, 0.7046, 0.9548], ["Ta", 0.4116, 0.8337, 0.4992], ["O", 0.354, 0.9374, 0.5388], ["O", 0.577, 0.0334, 0.5652], ["O", 0.3798, 0.3763, 0.9854], ["O", 0.386, 0.8316, 0.8653], ["Ta", 0.9884, 0.4715, 0.6488], ["Ta", 0.8324, 0.9503, 0.4898], ["O", 0.3726, 0.195, 0.746], ["O", 0.7987, 0.0961, 0.6942], ["O", 0.953, 0.5042, 0.5456], ["Ta", 0.1298, 0.1804, 0.6225], ["O", 0.4256, 0.2404, 0.6012], ["O", 0.9723, 0.9811, 0.731], ["O", 0.0289, 0.5007, 0.9045], ["O", 0.088, 0.5832, 0.618], ["O", 0.5027, 0.818, 0.6799], ["O", 0.9645, 0.356, 0.77], ["O", 0.7163, 0.9037, 0.8311], ["O", 0.1284, 0.1248, 0.4329], ["O", 0.2891, 0.3049, 0.8921], ["O", 0.6156, 0.6106, 0.6818], ["O", 0.2801, 0.9894, 0.7033], ["O", 0.8781, 0.3368, 0.6464], ["Ta", 0.2981, 0.602, 0.7693], ["O", 0.0919, 0.7078, 0.861], ["Ta", 0.8124, 0.4392, 0.7673], ["O", 0.5344, 0.0131, 0.7144], ["O", 0.5802, 0.151, 0.4326], ["Al", 0.0574, 0.381, 0.5492], ["Al", 0.0977, 0.362, 0.7417], ["O", 0.0169, 0.8285, 0.6594], ["Ta", 0.3896, 0.4388, 0.8625], ["O", 0.0084, 0.0759, 0.6445], ["Al", 0.6163, 0.1074, 0.9265], ["Ta", 0.295, 0.9098, 0.8244], ["Ta", 0.8963, 0.9511, 0.6706], ["Al", 0.684, 0.4723, 0.8537], ["O", 0.1167, 0.6143, 0.7694], ["O", 0.4819, 0.7821, 0.9569], ["O", 0.1208, 0.6211, 0.4352], ["O", 0.2776, 0.552, 0.8848], ["Ta", 0.0134, 0.6669, 0.8127], ["O", 0.1224, 0.1933, 0.7369], ["O", 0.4862, 0.9397, 0.4617], ["O", 0.3954, 0.4811, 0.6496], ["O", 0.8782, 0.8745, 0.9863], ["O", 0.4075, 0.2017, 0.5241], ["O", 0.9517, 0.2771, 0.9653], ["O", 0.6185, 0.4417, 0.6003], ["Al", 0.7244, 0.0367, 0.5875], ["Ta", 0.75, 0.2403, 0.6694], ["O", 0.2929, 0.7678, 0.7896], ["O", 0.3783, 0.6174, 0.7202], ["Ta", 0.3879, 0.8857, 0.9233], ["O", 0.6264, 0.1227, 0.7868], ["O", 0.6963, 0.3942, 0.8052], ["Ta", 0.4136, 0.0777, 0.5741], ["O", 0.7913, 0.9412, 0.6262], ["O", 0.2117, 0.5417, 0.9641], ["O", 0.2901, 0.2926, 0.4541], ["O", 0.4102, 0.308, 0.8236], ["O", 0.2028, 0.3845, 0.527], ["Al", 0.761, 0.657, 0.6974], ["O", 0.0817, 0.431, 0.6936], ["Ta", 0.0329, 0.0723, 0.7726], ["O", 0.7248, 0.0409, 0.9583], ["O", 0.0246, 0.2422, 0.8894], ["Ta", 0.8478, 0.4229, 0.5064]]}, "structure_after_r2scan": {"lattice_angstrom": [[10.88, 0.0, 0.0], [0.0, 10.88, 0.0], [0.0, 0.0, 32.269]], "sites_fractional": [["Si", 0.0321, 0.0233, 0.4195], ["Si", 0.222, 0.234, 0.4138], ["Si", 0.008, 0.5314, 0.4215], ["Si", 0.2263, 0.7201, 0.4196], ["Si", 0.5152, 0.0274, 0.4172], ["Si", 0.7227, 0.2184, 0.4311], ["Si", 0.5216, 0.5163, 0.4239], ["Si", 0.7155, 0.7371, 0.4212], ["Si", 0.1092, 0.3804, 0.3789], ["Si", 0.3681, 0.1252, 0.3764], ["Si", 0.1283, 0.873, 0.3795], ["Si", 0.3754, 0.6172, 0.3807], ["Si", 0.632, 0.3717, 0.3836], ["Si", 0.8725, 0.1287, 0.3834], ["Si", 0.6219, 0.8811, 0.3774], ["Si", 0.866, 0.6336, 0.3803], ["Si", 0.9926, 0.2489, 0.3372], ["Si", 0.2493, 0.996, 0.3357], ["Si", 0.9976, 0.7517, 0.3375], ["Si", 0.2475, 0.4973, 0.3375], ["Si", 0.5027, 0.2544, 0.3381], ["Si", 0.7549, 0.0024, 0.3375], ["Si", 0.4957, 0.7492, 0.3374], ["Si", 0.7485, 0.4979, 0.3383], ["Si", 0.125, 0.125, 0.295], ["Si", 0.375, 0.375, 0.295], ["Si", 0.125, 0.625, 0.295], ["Si", 0.375, 0.875, 0.295], ["Si", 0.625, 0.125, 0.295], ["Si", 0.875, 0.375, 0.295], ["Si", 0.625, 0.625, 0.295], ["Si", 0.875, 0.875, 0.295], ["Si", 0.0, 0.0, 0.2529], ["Si", 0.25, 0.25, 0.2529], ["Si", 0.0, 0.5, 0.2529], ["Si", 0.25, 0.75, 0.2529], ["Si", 0.5, 0.0, 0.2529], ["Si", 0.75, 0.25, 0.2529], ["Si", 0.5, 0.5, 0.2529], ["Si", 0.75, 0.75, 0.2529], ["Si", 0.125, 0.375, 0.2107], ["Si", 0.375, 0.125, 0.2107], ["Si", 0.125, 0.875, 0.2107], ["Si", 0.375, 0.625, 0.2107], ["Si", 0.625, 0.375, 0.2107], ["Si", 0.875, 0.125, 0.2107], ["Si", 0.625, 0.875, 0.2107], ["Si", 0.875, 0.625, 0.2107], ["Si", 0.0, 0.25, 0.1686], ["Si", 0.25, 0.0, 0.1686], ["Si", 0.0, 0.75, 0.1686], ["Si", 0.25, 0.5, 0.1686], ["Si", 0.5, 0.25, 0.1686], ["Si", 0.75, 0.0, 0.1686], ["Si", 0.5, 0.75, 0.1686], ["Si", 0.75, 0.5, 0.1686], ["Si", 0.125, 0.125, 0.1264], ["Si", 0.375, 0.375, 0.1264], ["Si", 0.125, 0.625, 0.1264], ["Si", 0.375, 0.875, 0.1264], ["Si", 0.625, 0.125, 0.1264], ["Si", 0.875, 0.375, 0.1264], ["Si", 0.625, 0.625, 0.1264], ["Si", 0.875, 0.875, 0.1264], ["Si", 0.0041, 0.9946, 0.0851], ["Si", 0.2507, 0.2507, 0.0849], ["Si", 0.0007, 0.5, 0.0834], ["Si", 0.2517, 0.7494, 0.0829], ["Si", 0.5004, 0.9997, 0.0829], ["Si", 0.7502, 0.2493, 0.0834], ["Si", 0.5044, 0.4973, 0.0845], ["Si", 0.7505, 0.7495, 0.0847], ["Si", 0.1261, 0.3736, 0.0418], ["Si", 0.3784, 0.1322, 0.0417], ["Si", 0.1262, 0.8729, 0.0395], ["Si", 0.3813, 0.623, 0.0423], ["Si", 0.6282, 0.3755, 0.0399], ["Si", 0.8766, 0.1175, 0.0445], ["Si", 0.6276, 0.8728, 0.0412], ["Si", 0.8769, 0.6277, 0.0417], ["Si", 0.0184, 0.2224, 0.004], ["Si", 0.2295, 0.0295, 0.0027], ["Si", 0.977, 0.77, 0.9979], ["Si", 0.2751, 0.479, 0.0023], ["Si", 0.4809, 0.2762, 0.9976], ["Si", 0.7746, 0.9779, 0.0009], ["Si", 0.5288, 0.7225, 0.0001], ["Si", 0.7368, 0.5219, 0.9996], ["O", 0.5234, 0.6666, 0.6046], ["O", 0.7089, 0.5195, 0.5299], ["Al", 0.2823, 0.2909, 0.7762], ["Ta", 0.4651, 0.6541, 0.6618], ["O", 0.8069, 0.5935, 0.7406], ["O", 0.7046, 0.1701, 0.6079], ["Ta", 0.1369, 0.7571, 0.6278], ["O", 0.5568, 0.2811, 0.6687], ["O", 0.5368, 0.4572, 0.8734], ["O", 0.5377, 0.2254, 0.955], ["O", 0.5031, 0.0017, 0.911], ["O", 0.2162, 0.1102, 0.5744], ["Al", 0.4937, 0.1026, 0.7616], ["Ta", 0.1628, 0.2035, 0.8665], ["O", 0.7483, 0.3523, 0.7125], ["O", 0.2131, 0.0377, 0.8661], ["O", 0.7482, 0.3197, 0.4705], ["O", 0.511, 0.7104, 0.5216], ["Ta", 0.4773, 0.3621, 0.6263], ["O", 0.1541, 0.2326, 0.8085], ["Ta", 0.7118, 0.7703, 0.8055], ["O", 0.9534, 0.2933, 0.5188], ["O", 0.3985, 0.0008, 0.618], ["O", 0.0808, 0.3235, 0.6006], ["Ta", 0.1435, 0.6353, 0.9178], ["O", 0.2611, 0.2221, 0.6578], ["Ta", 0.7251, 0.094, 0.8314], ["O", 0.6165, 0.6318, 0.4368], ["O", 0.8813, 0.7821, 0.7965], ["O", 0.8188, 0.9804, 0.5426], ["O", 0.1286, 0.8342, 0.5811], ["O", 0.8838, 0.1176, 0.8077], ["Al", 0.3761, 0.9137, 0.6617], ["Ta", 0.9057, 0.381, 0.919], ["O", 0.9933, 0.9586, 0.4647], ["O", 0.7707, 0.09, 0.4641], ["O", 0.2897, 0.7665, 0.4642], ["O", 0.1221, 0.9933, 0.7917], ["O", 0.4677, 0.4613, 0.4678], ["Ta", 0.357, 0.3556, 0.5016], ["O", 0.8048, 0.47, 0.9581], ["O", 0.2966, 0.9847, 0.9599], ["Ta", 0.5609, 0.5693, 0.5568], ["O", 0.6967, 0.1504, 0.8833], ["O", 0.2337, 0.78, 0.9191], ["O", 0.8635, 0.6018, 0.6517], ["O", 0.3948, 0.0162, 0.7943], ["Al", 0.6192, 0.8797, 0.7134], ["O", 0.2223, 0.4255, 0.7512], ["O", 0.7886, 0.3957, 0.8774], ["O", 0.6311, 0.6216, 0.9848], ["O", 0.6155, 0.7882, 0.7596], ["O", 0.6852, 0.6325, 0.8364], ["O", 0.3076, 0.7676, 0.6465], ["O", 0.3735, 0.5526, 0.8077], ["O", 0.7628, 0.8096, 0.4641], ["O", 0.4309, 0.4663, 0.5479], ["O", 0.7714, 0.8307, 0.6962], ["Al", 0.2753, 0.1401, 0.7044], ["O", 0.9366, 0.5011, 0.4664], ["O", 0.9194, 0.5075, 0.8092], ["O", 0.1241, 0.1268, 0.9867], ["O", 0.0213, 0.7087, 0.9545], ["Ta", 0.4149, 0.8328, 0.4959], ["O", 0.3444, 0.9352, 0.5331], ["O", 0.5724, 0.0209, 0.5592], ["O", 0.3753, 0.3785, 0.9852], ["O", 0.3757, 0.8538, 0.8614], ["Ta", 0.9646, 0.4816, 0.6294], ["Ta", 0.8344, 0.9546, 0.4869], ["O", 0.3768, 0.2023, 0.7418], ["O", 0.7978, 0.109, 0.6836], ["O", 0.944, 0.4806, 0.5638], ["Ta", 0.1424, 0.1726, 0.6194], ["O", 0.4211, 0.238, 0.5929], ["O", 0.9592, 0.0143, 0.7279], ["O", 0.0213, 0.4958, 0.9087], ["O", 0.1033, 0.5925, 0.6172], ["O", 0.5084, 0.8304, 0.6771], ["O", 0.9612, 0.3184, 0.7561], ["O", 0.6951, 0.9222, 0.8342], ["O", 0.1311, 0.1286, 0.4335], ["O", 0.2806, 0.3073, 0.8877], ["O", 0.6179, 0.6176, 0.6824], ["O", 0.2854, 0.9873, 0.6968], ["O", 0.8501, 0.3484, 0.635], ["Ta", 0.2838, 0.6144, 0.7644], ["O", 0.0715, 0.6859, 0.8574], ["Ta", 0.8142, 0.4263, 0.7586], ["O", 0.5683, 0.0243, 0.7236], ["O", 0.5842, 0.1529, 0.432], ["Al", 0.0625, 0.3735, 0.5489], ["Al", 0.0904, 0.3625, 0.7249], ["O", 0.0153, 0.829, 0.6631], ["Ta", 0.3766, 0.4401, 0.8575], ["O", 0.02, 0.0717, 0.6426], ["Al", 0.6107, 0.1074, 0.9292], ["Ta", 0.2804, 0.9249, 0.8201], ["Ta", 0.8952, 0.9593, 0.6684], ["Al", 0.6789, 0.4698, 0.8481], ["O", 0.1047, 0.6302, 0.7634], ["O", 0.4707, 0.7776, 0.9564], ["O", 0.1195, 0.6245, 0.4354], ["O", 0.2672, 0.5508, 0.8819], ["Ta", 0.9973, 0.6533, 0.8081], ["O", 0.1407, 0.2014, 0.7294], ["O", 0.4912, 0.9413, 0.4599], ["O", 0.3877, 0.4965, 0.6477], ["O", 0.8759, 0.8752, 0.9858], ["O", 0.4078, 0.201, 0.517], ["O", 0.9453, 0.2714, 0.9636], ["O", 0.6074, 0.4401, 0.6015], ["Al", 0.7195, 0.0283, 0.5829], ["Ta", 0.7326, 0.2465, 0.6593], ["O", 0.2774, 0.7792, 0.7865], ["O", 0.3746, 0.6346, 0.717], ["Ta", 0.382, 0.8848, 0.9223], ["O", 0.6083, 0.1525, 0.7968], ["O", 0.6955, 0.4017, 0.7984], ["Ta", 0.4107, 0.0758, 0.5664], ["O", 0.7954, 0.9438, 0.6227], ["O", 0.216, 0.5499, 0.9628], ["O", 0.2871, 0.3075, 0.4512], ["O", 0.3836, 0.3203, 0.8153], ["O", 0.2046, 0.3916, 0.5258], ["Al", 0.7724, 0.6625, 0.6919], ["O", 0.0453, 0.4276, 0.6791], ["Ta", 0.0213, 0.1109, 0.7685], ["O", 0.7182, 0.0399, 0.9605], ["O", 0.0109, 0.2458, 0.8861], ["Ta", 0.8425, 0.4188, 0.5061]]}, "definitions": "The barrier for holes is the channel's valence edge less the insulator's, and that for electrons is the insulator's conduction edge less the channel's. By our own rule, the glass's valence edge passes over one filled level for every 20 anions, which in oxides usually puts it 0.2 to 0.7 eV under the highest, and with nitrogen can put it further. Its conduction edge passes over up to as many empty levels that are spread over fewer than ten atoms.", "run_times": ["r²SCAN and HSE06 on the channel's crystal in our DFT code (8 atoms): 26 s on 16 vCPUs (Intel Xeon).", "melt, quench and vibrations of the glass with PET-MAD, 6 runs (96 atoms): 1,826 to 2,094 s each on 4 vCPUs (AMD EPYC).", "r²SCAN relaxation of the glass in our DFT code, 6 runs (96 atoms): 164 to 780 s each on 16 vCPUs (AMD EPYC).", "levels of the glass in our DFT code, once with HSE06 and twice with dielectric-dependent PBE0, 6 runs (96 atoms): 174 to 640 s each on 16 vCPUs (AMD EPYC, Intel Xeon).", "melt and quench of the insulator on the channel with PET-MAD, 10 runs (219 atoms): 446 to 1,293 s each on 16 vCPUs (AMD EPYC, Intel Xeon).", "r²SCAN relaxation of the stack in our DFT code, 10 runs (219 atoms): 100 to 221 s each on 16 vCPUs (AMD EPYC, Intel Xeon)."]}